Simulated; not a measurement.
{"formula": "Ta5Ru", "space_group": "C2/m", "property": "orbital make-up of the electronic states", "method": {"name": "r²SCAN, with Löwdin's projections of the states", "program": "our DFT code", "known_error": "In our tests on 61 crystals, our DFT code and VASP agreed within 0.05 eV on a centre and 1 point on a share nine times in ten, but another choice of orbitals often changes a share by 10 to 60% of itself, and typically moves a centre by 0.1 eV, or by 0.3 for an early metal's d and 0.7 for a metal's p."}, "notes": ["Our DFT code projects the states on free atoms' orbitals, made orthogonal by Löwdin's method, and our own script averages over energy, so counts and shares are approximate.", "A shell's centre is the mean energy of the middle 80% of its filled states, over all its element's atoms, and its marks are the means around their 10% and 90% points. Its count includes its share of the bonds, so a formally empty shell has one too.", "Energies are from the Fermi level, and states are counted down to −12 eV, or −17 for Ta 5d. A shell may have gaps between its marks, so its centre is a mean and needn't be a level. Weight in a distant band can pull a mark far out, and the centre too.", "Densities of states are of both spins, and are converged to about 5%, except beside narrow peaks and in dips. Those at the Fermi level are averaged over about 0.1 eV, so beside a steep edge they take in its tail.", "The rest of the states lies in shells that aren't named, such as most elements' outer s, or in no orbital, as between the atoms. Most metals' empty p shells aren't projected on, so their neighbours' counts and shares take in part of that weight.", "These states are calculated without spin–orbit coupling, which would split Ta 5d."], "structure": {"cell": {"a": 10.308, "b": 3.248, "c": 6.499, "beta": 109.02}, "sites": [["Ta", "2a", 0, 0, 0], ["Ta", "4i", 0.3357, 0, 0.1727], ["Ta", "4i", 0.3379, 0, 0.664], ["Ru", "2c", 0, 0, 0.5]], "relaxed_in": "r²SCAN", "starting_structure": "a calculated one from the Alexandria database"}, "values": {"filled_shells": {"Ta 5d": {"electrons_per_atom": 4.0, "centre_eV": -2.05, "lower_mark_eV": -4.3, "upper_mark_eV": -0.4}, "Ru 4d": {"electrons_per_atom": 7.3, "centre_eV": -2.91, "lower_mark_eV": -4.4, "upper_mark_eV": -1.2}}, "states_at_the_fermi_level_per_eV_per_atom": 0.66, "mean_states_per_eV_per_atom_in_ranges_from_the_fermi_level": {"−1.5 to 0 eV": 1.15, "−0.3 to 0 eV": 0.82, "0 to 0.3 eV": 0.54, "0 to 1.5 eV": 0.6}, "shares_at_the_fermi_level_percent": {"Ta 5d": 76, "Ru 4d": 7, "the rest": 17}, "states_at_the_fermi_level_per_eV_per_atom_of_its_element": {"Ta 5d": 0.6, "Ru 4d": 0.28}}, "ground_state": {"method": "r²SCAN", "program": "our DFT code", "energy_above_hull_meV_per_atom": 0, "magnetic_order": "none"}, "notes_on_the_results": {"notes": ["Within 1.5 eV of the Fermi level the density of states, per eV and atom and averaged over about 0.1 eV, is highest (1.32) at −0.65 eV. It stays above half of that from −2.88 to −0.03 eV. Within 1.5 eV of the Fermi level it is lowest (0.39) at +0.55 eV."]}, "run_times": {"this_property": ["Our DFT code, r²SCAN single point with density of states (6 atoms, 864 k-points, 4,851-point k-mesh for the density of states): 31 s on 16 vCPUs (AMD EPYC)."]}}